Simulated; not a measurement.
{"formula": "In7AlAs8", "space_group": "F-43m", "property": "point defect", "of": {"defect": "In vacancy", "site": ["In", "4a", 0, 0, 0]}, "method": {"name": "r²SCAN+rVV10 supercell at one k-point, searched from several starting structures in PBEsol, corrected for its size, and set against HSE06's band edges", "program": "VASP 6.6.1, with our DFT code for the band edges and the permittivity, and pydefect 0.10.1 for the correction", "known_error": "This sort of defect wasn't checked systematically, but donors' levels deeper than 0.1 eV were 0.4 eV from measured ones on average, and anion vacancies' 0.6 eV; formation energies were 0.5 eV off for Schottky and Frenkel pairs, nearly all in halides, and a like calculation of neutral oxygen vacancies was 0.8 eV off."}, "caution": "Some of these results are doubtful; see the notes after them.", "structure": {"cell": {"a": 12.055}, "sites": [["In", "4a", 0, 0, 0], ["In", "24g", 0.0007, 0.25, 0.25], ["Al", "4b", 0.5, 0.5, 0.5], ["As", "16e", 0.3804, 0.3804, 0.3804], ["As", "16e", 0.875, 0.875, 0.875]], "relaxed_in": "r²SCAN+rVV10", "starting_structure": "an ordered model of a disordered alloy, made by putting other elements into a structure from the Materials Project or the Crystallography Open Database and relaxing it with the learned potential PET-OMat"}, "values": {"host_band_gap_eV": 0.69, "stable_charges": [1, -2, -3], "further_charges_may_be_stable": true, "transition_levels": [{"charges": "+1/-2", "above_valence_band_eV": 0.6, "below_conduction_band_eV": 0.09}, {"charges": "-2/-3", "above_valence_band_eV": 0.61, "below_conduction_band_eV": 0.08}], "formation_energy_with_fermi_level_at_valence_band_top_eV": {"+1": 1.98, "0": 2.65, "-1": 3.35, "-2": 3.79, "-3": 4.4}, "formation_energy_with_fermi_level_in_mid_gap_eV": 2.33, "growth_for_these_energies": {"favours_the_defect": "most", "chemical_potentials_from_elements_at_0_K_eV": {"In": -0.72}, "in_equilibrium_with": ["the phases into which the crystal would decompose, in its place", "elemental As", "solid InAs from the Materials Project"]}, "opposite_growth": {"chemical_potentials_from_elements_at_0_K_eV": {"In": 0.0}, "in_equilibrium_with": ["the phases into which the crystal would decompose, in its place", "elemental In"], "adds_to_formation_energy_eV": 0.72}, "unpaired_electrons": {"+1": 0, "-2": 1, "-3": 0}}, "ground_state": {"method": "r²SCAN+rVV10", "program": "our DFT code", "energy_above_hull_meV_per_atom": 8, "magnetic_order": "none"}, "notes_on_the_results": {"notes": ["Charges from +1 to −3 were calculated, in a supercell of 64 atoms whose images lie 12.1 Å apart. There, at one mean-value k-point, away from Γ, VASP relaxed 19 defect structures with PBEsol, and then, with r²SCAN+rVV10, the best at each charge that the defect held. A relaxation stops, often at its first step in the second functional, once it is predicted to gain under 4 meV more in the first or 8 meV in the second, and that gain is counted. One that runs out of steps may have up to 50 meV left. The size correction (after Kumagai and Oba) uses a static permittivity of 13.7, from our DFT code's perturbation theory with r²SCAN. That functional gives this crystal a direct gap of only 0.43 eV, so the permittivity is a rough one, from a coarse k-mesh that avoids the points of high symmetry. Of two sites it is on the one that is lowest at a charge of −3, by 0.22 eV in PBEsol. Its other charges were started only there, and on another site its levels may differ.", "Aligned by the mean electrostatic potential, HSE06's valence-band top lies 0.15 eV below r²SCAN+rVV10's, and its conduction-band bottom 0.14 eV above r²SCAN+rVV10's, whose gap is 0.40 eV with the supercell's settings. Unless it is said below, a deep level stays put while those edges move, so its depth changes by that edge's shift.", "The level (+1/−2) takes more than one electron at once (negative U), and there the charge 0 lies 0.07 eV higher and −1 lies 0.17 eV higher. At a charge of −2 the hole has a wide orbital made of the band's own states, so that hole's energy is counted from the valence-band top, and moves with it from r²SCAN to HSE06.", "At a charge of −3, its 4 nearest As (at first 2.61 Å away) move about 0.45 Å inwards. At a charge of −2, with one unpaired electron, its 4 nearest As (at first 2.61 Å away) move by 0.3 to 0.6 Å inwards. At a charge of +1, one As atom nearby moves 2.6 Å, into the empty site, and then has 3 As at 2.48 Å.", "These energies put the crystal 8 meV per atom above its competing phases of other formulas, which is within the functional's error, so it is taken as level with them, which narrows the chemical potentials' range or fixes them.", "The following capture's numbers are only for information, and aren't settled, since a carrier has a wide orbital, which so small a cell confines. At a charge of −2 the defect can capture a hole from the valence-band top, which frees 0.43 eV. The atoms then move, by 2.2 amu^½ Å in mass-weighted distance, and give 0.09 eV to phonons, so the emission peaks at 0.35 eV. Of that relaxation, 0.03 eV is the correction for the cell's size, mostly for the ions' polarisation beyond it. The motion and its forces are only those within the cell. They relax too little within the cell for the phonons' energy to be told from noise, but by a classical estimate the band is 0.16 eV wide at half its height at 300 K. As it came, that energy is 16 meV, for a Huang–Rhys factor of 5.4, which is only for information. The two states' parabolas cross 0.35 eV up, which is the classical barrier to capture without light. Any error in HSE06's gap passes into these energies. This capture is at the level (−1/−2), 0.43 eV above the valence-band top and 0.26 eV below the conduction-band bottom. That isn't among the levels above, since the state at a charge of −1 misses being stable by 0.17 eV where it comes nearest. In that state, with two unpaired electrons and 44% of the atoms' spin on three As, its 4 nearest As (at first 2.61 Å away) move by 0.3 to 0.6 Å inwards.", "At a charge of −1 or above, the vacancy's holes can bond the anions around it in many ways. So further starting structures brought those anions together, or moved one towards the empty site. The most promising new structures, if any, were also relaxed in r²SCAN+rVV10, and count where it finds them clearly lower. A still lower one isn't ruled out. That near the conduction-band bottom, and at so high a charge, (+1/−2) and (−2/−3) may not lie in the gap at all, given the error of the correction for the cell's size.", "Each charge's spin was chosen at a k-point that splits degenerate levels, and in PBEsol unless another came close there, so a higher one may be the true one. At a charge of +1 it has in effect become As on In's site beside a vacancy of As. No barrier to that change was calculated, so a plain vacancy may persist, with other levels. Only the nearest neighbours are listed, so longer bonds may be left out.", "The charge −2 is stable by only 0.01 eV, which is within this method's error, so it may not be stable at all.", "The remaining notes are on the crystal's structure and ground state.", "In r²SCAN+rVV10, a gap as narrow as this crystal's is often half the real one, or less."]}, "run_times": {"this_property": ["Our DFT code, r²SCAN single point, 2 runs (16 atoms): 6 s (3×3×3 k-mesh) and 12 s (5×5×5 k-mesh) on 4 vCPUs (AMD EPYC).", "Our DFT code, r²SCAN single point with band energies (16 atoms, 4×4×4 k-mesh, bands at 32 k-points): 15 s on 16 vCPUs (AMD EPYC).", "Our DFT code, r²SCAN single point with band energies, 2 runs (16 atoms, 4×4×4 k-mesh): 10 s (bands at 2 k-points) and 15 s (bands at 4 k-points) on 4 vCPUs (AMD EPYC).", "Our DFT code, HSE06 single point (16 atoms, 4×4×4 k-mesh): 91 s on 16 vCPUs (AMD EPYC).", "Our DFT code, r²SCAN DFPT permittivity and Born charges with their ground state (16 atoms, 3×3×3 k-mesh): 1.9 min on 16 vCPUs (AMD EPYC).", "Our DFT code, r²SCAN DFPT Γ-point phonons with their ground state (16 atoms, 3×3×3 k-mesh): 11 min on 16 vCPUs (AMD EPYC).", "pydefect, finite-size charge corrections, 23 runs: 2 to 3 s each on 4 vCPUs (Intel Xeon), summing to 51 s.", "Its runs, timed or not, include those on the perfect crystal, and any on an element, but not those behind its hull of competing phases."]}}